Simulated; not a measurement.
{"formula": "Ta2CS2", "space_group": "R-3m", "property": "orbital make-up of the electronic states", "method": {"name": "r²SCAN+rVV10, with Löwdin's projections of the states", "program": "our DFT code", "known_error": "In our tests on 61 crystals, our DFT code and VASP agreed within 0.05 eV on a centre and 1 point on a share nine times in ten, but another choice of orbitals often changes a share by 10 to 60% of itself, and typically moves a centre by 0.1 eV, or by 0.3 for an early metal's d and 0.7 for a metal's p."}, "notes": ["Our DFT code projects the states on free atoms' orbitals, made orthogonal by Löwdin's method, and our own script averages over energy, so counts and shares are approximate.", "A shell's centre is the mean energy of the middle 80% of its filled states, over all its element's atoms, and its marks are the means around their 10% and 90% points. Its count includes its share of the bonds, so a formally empty shell has one too.", "Energies are from the Fermi level, and states are counted down to −17 eV. A shell may have gaps between its marks, so its centre is a mean and needn't be a level. Weight in a distant band can pull a mark far out, and the centre too.", "Densities of states are of both spins, and are converged to about 5%, except beside narrow peaks and in dips. Those at the Fermi level are averaged over about 0.1 eV, so beside a steep edge they take in its tail.", "The rest of the states lies in shells that aren't named, such as most elements' outer s, or in no orbital, as between the atoms. Most metals' empty p shells aren't projected on, so their neighbours' counts and shares take in part of that weight.", "These states are calculated without spin–orbit coupling, which would split Ta 5d.", "The remaining notes are on the crystal's structure and ground state.", "A real form can lie above another if it is made at high pressure or temperature. DFT can also misrank two forms, as r²SCAN puts rutile above anatase, and hcp Co above bcc."], "caution": "The crystal's structure or ground state is in some doubt; see the notes after the results.", "values": {"filled_shells": {"Ta 5d": {"electrons_per_atom": 3.8, "centre_eV": null, "lower_mark_eV": null, "upper_mark_eV": -1.2}, "C 2p": {"electrons_per_atom": 3.4, "centre_eV": -5.1, "lower_mark_eV": -7.0, "upper_mark_eV": -2.4}, "S 3p": {"electrons_per_atom": 4.4, "centre_eV": -3.7, "lower_mark_eV": -5.9, "upper_mark_eV": -1.7}}, "states_at_the_fermi_level_per_eV_per_atom": 0.28, "mean_states_per_eV_per_atom_in_ranges_from_the_fermi_level": {"−1.5 to 0 eV": 0.24, "−0.3 to 0 eV": 0.19, "0 to 0.3 eV": 0.29, "0 to 1.5 eV": 0.25}, "shares_at_the_fermi_level_percent": {"Ta 5d": 55, "S 3p": 33, "C 2p": 9, "the rest": 3}, "states_at_the_fermi_level_per_eV_per_atom_of_its_element": {"Ta 5d": 0.38, "C 2p": 0.12, "S 3p": 0.23}}, "structure": {"cell": {"a": 3.277, "c": 25.807}, "sites": [["Ta", "6c", 0, 0, 0.3791], ["C", "3a", 0, 0, 0], ["S", "6c", 0, 0, 0.2255]], "relaxed_in": "r²SCAN+rVV10", "starting_structure": "a calculated one from the Alexandria database"}, "ground_state": {"method": "r²SCAN+rVV10", "program": "our DFT code", "energy_above_hull_meV_per_atom": 16, "magnetic_order": "none"}, "notes_on_the_results": {"notes": ["Part of Ta 5d lies far down, among the s bands, which pull its lower mark down to −10.8 eV, and can pull its centre too, which comes out at −4.59 eV, so neither is given as a value.", "Within 1.5 eV of the Fermi level the density of states, per eV and atom and averaged over about 0.1 eV, is highest (0.30) at −0.60 eV. Within 1.5 eV of the Fermi level it is lowest (0.15) at −0.30 eV.", "The remaining notes are on the crystal's structure and ground state.", "The crystal's relaxation moved far from the starting structure.", "The crystal's relaxation began in space group C2/m with 5 atoms in the primitive cell, and ended within 0.03 Å of the higher symmetry of space group R-3m.", "The crystal lies 16 meV per atom above another structure of this formula, one from our own calculations in space group P3m1."]}, "run_times": {"this_property": ["Our DFT code, r²SCAN+rVV10 single point with density of states (5 atoms, 13×13×13 k-mesh, 24×24×24 k-mesh for the density of states): 36 s on 16 vCPUs (AMD EPYC)."]}}